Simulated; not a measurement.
{"formula": "CaGaIrO6", "space_group": "P-31c", "property": "Bader charges", "method": {"name": "r²SCAN, with Bader's analysis of the density", "program": "our DFT code", "known_error": "In our tests on over 100 crystals, our DFT code's and VASP's mean charges of an element differed by 0.01 e in the median, and by about 0.3 e at most, in perchlorates, where our DFT code's match a calculation with all the electrons."}, "notes": ["A Bader charge is not an oxidation state: in a salt it's usually smaller, and in an alloy it also counts how the atoms share the space.", "Our own script averages the atoms' charges, and gives any maximum of the density on a bond between two like atoms of a non-metal or metalloid to those atoms.", "Electrons between the atoms, as in an electride, count as an atom's unless the density has a maximum there.", "The values leave out spin–orbit coupling.", "The remaining notes are on the crystal's structure and ground state.", "Without a U, r²SCAN can turn an insulating oxide or halide with moments into a metal.", "The magnetic orders were compared without spin–orbit coupling, which is strong on Ir, and can change which is lowest.", "r²SCAN can give a metal moments that are too large, or that the real one lacks, and can choose the wrong order."], "caution": "The crystal's structure or ground state is in some doubt; see the notes after the results.", "structure": {"cell": {"a": 5.109, "c": 9.971}, "sites": [["Ca", "2b", 0, 0, 0], ["Ga", "2c", "1/3", "2/3", 0.25], ["Ir", "2d", "2/3", "1/3", 0.25], ["O", "12i", 0.0109, 0.373, 0.6447]], "relaxed_in": "r²SCAN", "starting_structure": "a calculated one from the Alexandria database"}, "values": {"mean_charges_e": {"Ca": 1.67, "Ga": 2.01, "Ir": 2.43, "O": -1.02}, "mean_basin_volumes_Å3": {"Ca": 12.3, "Ga": 7.0, "Ir": 10.2, "O": 13.9}}, "ground_state": {"method": "r²SCAN", "program": "our DFT code", "energy_above_hull_meV_per_atom": 85, "magnetic_order": "antiferromagnetic"}, "notes_on_the_results": {"notes": ["The remaining notes are on the crystal's structure and ground state.", "In its magnetic order, a distortion strains the crystal by up to 0.6% and shifts atoms by up to 0.03 Å, which is averaged out in the structure that is given."]}, "run_times": {"this_property": ["Our DFT code, r²SCAN single point with Bader charges (36 atoms, 224 k-points, spin-polarised): 1.9 min on 16 vCPUs (AMD EPYC)."]}}